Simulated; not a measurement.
{"formula": "Cd0.625Fe0.375Se", "space_group": "P6_3mc", "property": "random alloy", "of": {"alloy": "Cd1-xFexSe", "x": 0.375}, "method": {"name": "r²SCAN+rVV10 on a special quasirandom cell of 64 atoms, at 0 K and without the entropy of mixing; the gap is HSE06's without spin–orbit coupling, from that cell's highest filled level to its lowest empty one", "program": "The DFT code, and icet 4.0 for the arrangement", "known_error": "In our tests on 44 magnetic insulators of 3d metals, HSE06 missed the measured gap, mostly an edge of absorption, by 0.7 eV on average, and was usually too wide."}, "notes": ["The gap is that of one small arrangement, whose outermost levels may lie on a few atoms, so it can differ in a larger cell.", "The cell's spins were started in the antiferromagnetic order that was found for FeSe. No other start was tried, so a lower state may exist, and a real alloy's spins may be disordered. The mixing energy is taken from each end member's own lowest state, which for CdSe has no moments.", "Without a U, r²SCAN's gap in a compound with moments on an open d shell can be several times too narrow, or missing.", "HSE06 can hold up the moments of an open d shell, and open a false gap in a compound that is really a metal, or make a real gap far too wide.", "r²SCAN+rVV10 can choose the wrong magnetic order for an end member, or give one to a crystal that really has none.", "The distances are means over each shared site's 4 nearest atoms."], "caution": "Some of these results are doubtful; see the notes after them.", "values": {"band_gap_eV": 2.05, "mixing_energy_meV_per_atom": 17.3, "interaction_parameter_eV_per_shared_site": 0.148, "formation_energy_eV_per_atom": -0.528, "net_spin_moment_μB_per_atom": 0.0, "mean_sizes_of_spin_moments_in_atomic_spheres_μB": {"Fe": 3.33}, "density_g_per_cm3": 5.43, "volume_Å3_per_atom": 26.03, "volume_above_vegards_law_percent": 0.5, "mean_nearest_neighbour_distances_Å": {"Cd–Se": 2.64, "Fe–Se": 2.46}}, "structure": {"cell": {"a": 4.186, "c": 6.861}, "sites": [[{"Cd": 0.625, "Fe": 0.375}, "2b", "1/3", "2/3", 0], ["Se", "2b", "1/3", "2/3", 0.3745]], "relaxed_in": "r²SCAN+rVV10", "starting_structure": "one between the relaxed CdSe and FeSe, both begun in the structure of CdSe, which is a measured one from the Crystallography Open Database"}, "ground_state": {"method": "r²SCAN+rVV10", "program": "dft", "energy_above_hull_meV_per_atom": 69}, "notes_on_the_results": {"notes": ["Those differ slightly, which adds to the error of any difference between the runs, and can by itself fail a check.", "Among measured and predicted phases the hull is of CdSe (P6_3mc) and FeSe (P4/nmm), and lies 52 meV per atom below the end members in this structure, from which the mixing energy is taken.", "The structure is the supercell's average, in CdSe's symmetry, and the atoms lie up to 0.26 Å from its sites. A learned potential took the relaxation's first steps, and DFT finished it.", "The formation energy is relative to ferromagnetic bcc Fe, hcp Cd and trigonal Se."]}, "run_times": {"this_property": ["r²SCAN+rVV10 single point, 2 runs (4 atoms): 6 s (486 k-points) and 10 s (108 k-points, spin-polarised) on 4 vCPUs (AMD EPYC).", "r²SCAN+rVV10 relaxation (4 atoms, 108 k-points, 5 steps): 6 s on 4 vCPUs (AMD EPYC 9R45).", "r²SCAN+rVV10 single point with band energies, 2 runs (4 atoms, 108 k-points): 7 s (bands at 3 k-points) and 12 s (bands at 64 k-points) on 4 vCPUs (Intel Xeon).", "The learned potential PET-OMat, first guess at the structure, which DFT may not use (4 atoms): 9 s on 4 vCPUs (AMD EPYC).", "r²SCAN+rVV10 single point, 6 runs (spin-polarised): from 22 s (4 atoms, 144 k-points) to 2.0 min (8 atoms, 243 k-points, light settings) on 4 vCPUs (AMD EPYC), summing to 4.2 min.", "r²SCAN+rVV10 single point (8 atoms, 300 k-points, spin-polarised, light settings): 50 s on 16 vCPUs (AMD EPYC).", "r²SCAN+rVV10 relaxation, 2 runs (4 atoms, spin-polarised): 80 s (600 k-points, 8 steps) and 3.5 min (2,890 k-points, 4 steps) on 16 vCPUs (AMD EPYC).", "r²SCAN+rVV10 relaxation (4 atoms, 196 k-points, spin-polarised, 5 steps): 1.8 min on 4 vCPUs (AMD EPYC).", "r²SCAN+rVV10 single point, 3 runs: from 6 s (4 atoms, 486 k-points, light settings) to 27 s (8 atoms, 224 k-points, spin-polarised) on 4 vCPUs (AMD EPYC), summing to 44 s.", "r²SCAN+rVV10 single point, 5 runs (spin-polarised): from 10 s (8 atoms, 300 k-points, light settings) to 6.8 min (64 atoms, 3×3×3 k-mesh) on 16 vCPUs (AMD EPYC), summing to 7.8 min.", "r²SCAN+rVV10 relaxation, 3 runs (spin-polarised): from 15 s (8 atoms, 90 k-points, 6 steps) to 11 min (64 atoms, 3×3×3 k-mesh, 4 steps) on 16 vCPUs (AMD EPYC), summing to 11 min.", "r²SCAN+rVV10 single point with band energies, 5 runs (spin-polarised): from 10 s (8 atoms, 224 k-points, bands at 8 k-points) to 9.6 min (64 atoms, 3×3×3 k-mesh, bands at 37 k-points) on 16 vCPUs (AMD EPYC), summing to 19 min.", "The learned potential PET-OMat, relaxations of the shaken end members, with the choice of their supercell (64 atoms): 30 s on 4 vCPUs (AMD EPYC).", "icet and the learned potential PET-OMat, search for a special quasirandom structure, and its relaxation to start DFT from (64 atoms): 32 s on 4 vCPUs (AMD EPYC).", "HSE06 single point with band energies (64 atoms, 4 k-points, bands at 2 k-points, spin-polarised): 7.9 min on 32 vCPUs (AMD EPYC).", "Together these used 17 vCPU-hours.", "Its runs, timed or not, include those on its pure end members."]}}